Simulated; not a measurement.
{"formula": "ZrTi2Sb", "space_group": "Cmcm", "property": "a calculation that gave no result", "of": {"calculation": "magnetocrystalline anisotropy", "settings": {"functional": "r2SCAN", "self-consistent": false}}, "method": {"name": "magnetocrystalline anisotropy, for the crystal as relaxed in r²SCAN", "program": "dft"}, "notes": ["The remaining notes are on the crystal's structure and ground state.", "r²SCAN can give a metal moments that are too large, or that the real one lacks, and can choose the wrong order."], "structure": {"cell": {"a": 3.961, "b": 20.368, "c": 3.966}, "sites": [["Zr", "4c", 0, 0.1987, 0.25], ["Ti", "4c", 0, 0.5535, 0.25], ["Ti", "4c", 0, 0.9469, 0.25], ["Sb", "4c", 0, 0.344, 0.25]], "relaxed_in": "r²SCAN", "starting_structure": "a calculated one from the Alexandria database"}, "ground_state": {"method": "r²SCAN", "program": "dft", "energy_above_hull_meV_per_atom": 0, "magnetic_order": "antiferromagnetic"}, "notes_on_the_results": {"notes": ["The anisotropy is not settled, since the spins' response to spin–orbit coupling could not be solved."]}, "run_times": {"this_calculation": ["r²SCAN single point with force-theorem magnetic anisotropy, stopped by an error (8 atoms, 240 k-points, spin-polarised): 59 s on 16 vCPUs (AMD EPYC)."]}}